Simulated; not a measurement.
{"formula": "RhSe2", "space_group": "Pa-3", "property": "relaxed structure and formation energy", "method": {"name": "r²SCAN", "program": "dft", "known_error": "On compounds other than oxides and halides in our tests, it missed measured formation enthalpies by 0.06 eV per atom and volumes by 1.6% on average. Its competing phases and elements may have used any of our builds. Put on one zero, their energies agreed within 0.13 meV per atom in nine of ten, but about one magnetic run in fifty ended in another state."}, "notes": ["A learned potential took the relaxation's first steps, and DFT finished it. No distortion of lower symmetry was looked for, except any that an order of spins or orbitals brings, so the crystal may be unstable against one.", "The hull is built from a list of measured and predicted phases of these elements, in the same method. Most of those were relaxed by a learned potential and then loosely by DFT, which in a few left the potential's cell as it was.", "In our tests the cohesive energies of 22 transition metals missed by 0.4 eV per atom on average, and a compound carries its elements' errors in proportion.", "The states at the Fermi level are averaged over about 0.1 eV.", "The formation energy is relative to fcc Rh and trigonal Se.", "A real form can lie above another if it is made at high pressure or temperature. DFT can also misrank two forms, as r²SCAN puts rutile above anatase, and hcp Co above bcc."], "values": {"formation_energy_eV_per_atom": -0.455, "energy_above_hull_meV_per_atom": 62, "cohesive_energy_eV_per_atom": 3.95, "band_gap_eV": 0.0, "states_at_fermi_level_per_eV_per_atom": 0.74, "unenhanced_sommerfeld_coefficient_mJ_per_K2_per_mol_of_atoms": 1.76, "density_g_per_cm3": 7.83, "volume_Å3_per_atom": 18.45, "magnetic_order": "none", "dimensions_of_bonding": 3, "is_polar": false, "nearest_neighbours_Å": {"Rh–Se": 2.51}, "neighbours": {"Rh": "6 Se at 2.51 Å [RhSe₆ octahedron, angles 85 to 95°]", "Se": "3 Rh at 2.51 Å and 1 Se at 2.56 Å"}, "lowest_mixture_of_other_formulas": [{"formula": "Rh3Se8", "space_group": "R-3", "share_of_atoms": 0.524, "formation_energy_eV_per_atom": -0.457, "structure_is_from": "the Materials Project"}, {"formula": "Rh2Se3", "space_group": "Pbcn", "share_of_atoms": 0.476, "formation_energy_eV_per_atom": -0.512, "structure_is_from": "the Materials Project"}], "energy_above_that_mixture_meV_per_atom": 28}, "measured": ["Measured: density 8.012 g/cm³ (pyrite, powder, X-ray density).", "Measured: density 8.03 g/cm³ (pyrite, powder, experimental density).", "Measured on RhSe2 (IrSe2 structure, Pnma): optical gap 0.6 eV (polycrystal, n-type).", "Measured on RhSe2 (phase not stated): optical gap 0.6 eV (298 K).", "Measured: volume 17.84 Å³/atom (diffraction)."], "structure": {"cell": {"a": 6.049}, "sites": [["Rh", "4a", 0, 0, 0], ["Se", "8c", 0.3778, 0.3778, 0.3778]], "relaxed_in": "r²SCAN", "before_relaxation": {"source": "a calculated one from the Materials Project", "space_group": "Pa-3", "cell": {"a": 6.05}, "sites": [["Rh", "4a", 0, 0, 0], ["Se", "8c", 0.3773, 0.3773, 0.3773]]}}, "notes_on_the_results": {"notes": ["Through its 6 Se, Rh shares corners with 12 Rh (Rh–Se–Rh 117°).", "The crystal lies 62 meV per atom above another structure of this formula, one from the Materials Project in space group Pnma. That structure has a formation energy of −0.517 eV per atom and 19.7 Å³ per atom, and is listed with 24 atoms in its primitive cell. On its own mesh of k-points, that structure's gap is zero in r²SCAN. The Materials Project or the COD lists a sample in that space group.", "The relaxed crystal is itself among the listed phases, one from the Materials Project, and the Materials Project or the COD lists a sample in its space group.", "No lower state came from starting with parallel or opposed spins."]}, "run_times": {"relaxation_and_ground_state": ["r²SCAN single point, 6 runs (12 atoms): from 5 s (128 k-points, light settings) to 15 s (128 k-points, spin-polarised, light settings) on 4 vCPUs (AMD EPYC), summing to 57 s.", "r²SCAN single point, 4 runs (spin-polarised, light settings): from 7 s (12 atoms, 128 k-points) to 20 s (24 atoms, 64 k-points) on 16 vCPUs, summing to 51 s.", "r²SCAN relaxation (12 atoms, 250 k-points, 4 steps): 7 s on 16 vCPUs (Intel Xeon).", "r²SCAN single point with band energies (12 atoms, 250 k-points, bands at 69 k-points): 6 s on 16 vCPUs (AMD EPYC).", "Together these used 21 vCPU-minutes."]}}